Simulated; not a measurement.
{"formula": "MgZn3S4", "space_group": "I-42m", "property": "point defect", "of": {"defect": "S vacancy"}, "method": {"name": "HSE06 supercell at one k-point, with the atoms held where r²SCAN left them after a search in PBEsol, and corrected for its size", "program": "VASP 6.6.1, with our DFT code for the band gap and the permittivities, and pydefect 0.10.1 for the correction", "known_error": "Seven anion vacancies' levels were 0.5 eV from measured ones on average."}, "notes": ["Charges from +2 to −2 were calculated, in a supercell of 48 atoms whose images lie 10.2 Å apart. There, at one mean-value k-point, away from Γ, VASP relaxed 13 defect structures with PBEsol, and then, with r²SCAN, the best at each charge that the defect held. A relaxation stops, often at its first step in the second functional, once it is predicted to gain under 4 meV more in the first or 8 meV in the second, and that gain is counted. One that runs out of steps may have up to 50 meV left. The size correction (after Kumagai and Oba) uses a static permittivity of 7.9 to 8.0 by axis.", "The remaining notes are on the crystal's structure and ground state.", "The gap in r²SCAN is typically 20 to 30% too narrow, by our tests."], "caution": "Some of these results are doubtful; see the notes after them.", "values": {"host_band_gap_eV": 3.62, "stable_charges": [2, 0, -1, -2], "transition_levels": [{"charges": "+2/0", "above_valence_band_eV": 1.82, "below_conduction_band_eV": 1.8}, {"charges": "0/-1", "above_valence_band_eV": 3.36, "below_conduction_band_eV": 0.26}, {"charges": "-1/-2", "above_valence_band_eV": 3.59, "below_conduction_band_eV": 0.03}]}, "structure": {"cell": {"a": 5.459, "c": 10.907}, "sites": [["Mg", "2a", 0, 0, 0], ["Zn", "2b", 0, 0, 0.5], ["Zn", "4d", 0, 0.5, 0.25], ["S", "8i", 0.2423, 0.2423, 0.3718]], "relaxed_in": "r²SCAN", "starting_structure": "a calculated one from the Alexandria database"}, "ground_state": {"method": "r²SCAN", "program": "our DFT code", "energy_above_hull_meV_per_atom": 17, "magnetic_order": "none"}, "notes_on_the_results": {"notes": ["VASP then ran HSE06 on five of the defect's structures and on the perfect cell, with the atoms held. Those are the states that were stable in r²SCAN or might become so, and the hybrid hasn't tested any other charge. The valence-band top is the perfect cell's highest level, moved by r²SCAN's step from its k-point to the true top, and the gap of 3.6 eV is HSE06's by our DFT code.", "As the Fermi level rises through the gap, the defect's charge goes from +2 to 0, then −1, then −2. (+2/0) lies 1.82 eV above the valence-band top and 1.80 eV below the conduction-band bottom. It takes more than one electron at once (negative U), and there the charge +1 lies 0.26 eV higher. (0/−1) lies 3.36 eV above the valence-band top and 0.26 eV below the conduction-band bottom. (−1/−2) lies 3.59 eV above the valence-band top and 0.03 eV below the conduction-band bottom.", "Counting from the valence-band top, the study from r²SCAN's energies, in the same gap, has (+2/0) at 1.82 eV; (0/−1) at 3.22 eV; (−1/−2) at 3.52 eV.", "At a charge of +2, its 3 nearest Zn (at first 2.34 Å away) move about 0.6 Å outwards, and its nearest Mg (at first 2.43 Å away) moves about 0.55 Å outwards. At a charge of 0, its 3 nearest Zn (at first 2.34 Å away) move by 0.1 to 0.6 Å inwards, and its nearest Mg (at first 2.43 Å away) moves about 0.3 Å inwards. At a charge of −1, with one unpaired electron and 44% of the atoms' spin on two Zn, its 3 nearest Zn (at first 2.34 Å away) move by 0.3 to 0.5 Å inwards, and its nearest Mg (at first 2.43 Å away) moves about 0.45 Å inwards. At a charge of −2, its 3 nearest Zn (at first 2.34 Å away) move about 0.45 Å inwards, and its nearest Mg (at first 2.43 Å away) moves about 0.4 Å inwards.", "That near the conduction-band bottom, and at so high a charge, (−1/−2) may not lie in the gap at all, given the error of the correction for the cell's size.", "The charge −1 is stable by only 0.11 eV, which is within this method's error, so it may not be stable at all. HSE06 often makes so wide a gap too narrow, by a few tenths of an eV or, in the widest, by over 2 eV, so levels may lie further from one edge or both than is given, and one just inside the true gap may be missed."]}, "run_times": {"this_property": ["Our DFT code, r²SCAN single point (8 atoms, 75 k-points): 7 s on 4 vCPUs (AMD EPYC).", "Our DFT code, HSE06 single point (8 atoms, 75 k-points): 20 s on 16 vCPUs (AMD EPYC).", "Our DFT code, r²SCAN single point with band energies (8 atoms, 147 k-points, bands at 4 k-points): 10 s on 4 vCPUs (AMD EPYC).", "Our DFT code, r²SCAN DFPT Γ-point phonons, permittivity and Born charges with their ground state (8 atoms, 5×5×5 k-mesh, further k-points of its own for the field's response): 21 s on 16 vCPUs (AMD EPYC).", "pydefect, finite-size charge corrections, 18 runs: 2 to 4 s each on 4 vCPUs, summing to 41 s.", "Its runs, timed or not, include those on the perfect crystal, and the semilocal search for the defect's structures."]}}